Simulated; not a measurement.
{"formula": "Ba2Sr2In3", "space_group": "R-3m", "property": "electric field gradients and quadrupole couplings", "method": {"name": "r²SCAN", "program": "dft", "known_error": "These runs use the DFT code's usual PAW data, as the ground state did."}, "notes": ["The gradients are for atoms at rest. Vzz is the tensor's principal value of largest size. A coupling is the size of eQVzz/h, for the isotope's tabulated quadrupole moment Q (Stone, IAEA, INDC(NDS)-0833, 2021). A site's number counts its element's sites in the structure's order.", "Spin–orbit coupling is left out, which can move the gradients at and beside In. In our tests it moved some heavy elements' by next to nothing, and Bi's in Bi₂Se₃ by over half.", "The gradients are those of the magnetic state, whose order, uneven filling of the orbitals or slight distortion can give a site a gradient or an asymmetry that the structure's symmetry forbids. Where it makes a site's atoms differ, the largest is given. An NQR line leaves out the hyperfine field of that order, which would split it."], "caution": "Some of these results are doubtful; see the notes after them.", "structure": {"cell": {"a": 5.802, "c": 29.411}, "sites": [["Ba", "6c", 0, 0, 0.1244], ["Sr", "6c", 0, 0, 0.373], ["In", "3a", 0, 0, 0], ["In", "6c", 0, 0, 0.2549]], "relaxed_in": "r²SCAN", "starting_structure": "a calculated one from the Alexandria database"}, "values": {"sites": {"Ba": {"Vzz_1e21_V_per_m2": -3.62, "asymmetry": 0.0, "isotope": "137Ba", "quadrupole_coupling_size_MHz": 20.7, "highest_NQR_line_MHz": 10.3}, "Sr": {"Vzz_1e21_V_per_m2": 2.26, "asymmetry": 0.0, "isotope": "87Sr", "quadrupole_coupling_size_MHz": 16.7, "highest_NQR_line_MHz": 2.78}, "In1": {"Vzz_1e21_V_per_m2": -0.12, "asymmetry": 0.0, "Vzz_axis": "along c (towards a neighbouring Ba)", "isotope": "115In", "quadrupole_coupling_size_MHz": 2.31, "highest_NQR_line_MHz": 0.385}, "In2": {"Vzz_1e21_V_per_m2": -1.15, "asymmetry": 0.0, "Vzz_axis": "along c (along its bonds to Ba and Sr)", "isotope": "115In", "quadrupole_coupling_size_MHz": 21.5, "highest_NQR_line_MHz": 3.58}}}, "ground_state": {"method": "r²SCAN", "program": "dft", "energy_above_hull_meV_per_atom": 49, "magnetic_order": "ferrimagnetic"}, "notes_on_the_results": {"notes": ["By Löwdin's projections in the DFT code, In1's p orbital along the axis of Vzz holds 0.64 electrons, and the two across it 0.67 each on average; In2's p orbital along the axis of Vzz holds 0.80 electrons, and the two across it 0.77 each on average. These counts move charge from anions to cations, so they compare only between sites with like neighbours, and to about 0.03 electron. In our tests an imbalance of under 0.2 electron followed the gradient poorly.", "At Ba and Sr, a coarser mesh of k-points may change the gradient by up to a quarter, or by 0.04 × 10²¹ V/m² where it is small.", "The remaining notes are on the crystal's structure and ground state.", "Only some starts reach its moments, and DFT often gives such a metal moments that the real one lacks, so this one's may not be real."]}, "run_times": {"this_property": ["r²SCAN single point with electric field gradients (7 atoms, 1,372 k-points, spin-polarised): 56 s on 16 vCPUs (Intel Xeon).", "r²SCAN single point with electric field gradients on a coarser k-mesh as a check (7 atoms, 864 k-points, spin-polarised): 51 s on 4 vCPUs (Intel Xeon).", "r²SCAN single point, 2 runs (7 atoms, 392 k-points, spin-polarised): 25 to 31 s each on 16 vCPUs (AMD EPYC).", "Together these used 33 vCPU-minutes."]}}